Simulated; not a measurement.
{"material": "amorphous Ga₀.₆Hf₀.₄O₁.₇ on Si", "family": "amorphous insulators on silicon, germanium and other cubic channels", "design": {"channel": "Si", "host": "Ga", "guest": "Hf", "share": 0.4, "nitrogen": 0}, "what": "one periodic stack of amorphous Ga₀.₆Hf₀.₄O₁.₇ and Si(001), with two interfaces", "formula": "Ga28Hf19O96Si88", "method": "A stack is periodic, with two abrupt interfaces on Si(001), and has no native oxide, interlayer, hydrogen or fixed charge. The insulator has just enough extra anions to take the electrons of the faces' cut bonds. The insulator was melted and quenched between the faces by the learned potential PET-MAD, with every mass set to 25 u, under restraints that keep the channel whole, its back bonds free of anions, the anions apart and the film unpolarised. Then r²SCAN relaxed it for up to about eight steps at one k-point, with the channel's inner planes held, and lined up the two sides by the potentials at their atoms. The insulator's edges are medians over 6 cells of the glass alone, which PET-MAD quenched and r²SCAN relaxed. They are from PBE0 with 1/ε∞ of exact exchange, in one snapshot of PET-MAD's zero-point and 300 K vibrations. The channel's edges are HSE06's at r²SCAN's lattice, with the valence edge raised as spin–orbit coupling raises r²SCAN's. The code is our DFT code, but for the channel's lattice and spin–orbit shift and the glass's ε∞, which are VASP's.", "check_against_measurements": {"summary": "This method failed its check, against internal photoemission from one group on 12 channels and photoemission from seven groups on silicon. Between channels, a change in the insulator's conduction edge over the channel's valence edge was 0.68 eV off (root mean square), where 0.5 was allowed and predicting no change gives 0.70. A change of insulator was 0.69 eV off for electrons, against 0.64, and 0.87 for holes, against 0.92. Without silica, both were about twice as far off as predicting no change. Against internal photoemission, the conduction edges of insulators other than silica lay 0.5 eV too low on silicon, on average, and 0.5 eV too high on germanium. Barriers for holes were 0.7 eV too high on average, and Al₂O₃'s and HfO₂'s on silicon 0.9 to 2.3 eV too high. Nine of the alloy channels weren't compared, SiGe among them. The channel's gap, which the barrier for electrons subtracts, is unchecked, as are the density, the permittivity and the bonds.", "properties": {}}, "caveats": ["The potential feels no long-range field, and it sets where the ions near the interface end up, and so the interface's dipole. Melting eight pairs again in r²SCAN moved their mean barriers by up to 0.7 eV, and the standard errors leave that out.", "A stack has a gap if r²SCAN gives it over 0.3 eV at its one k-point. The others are averaged in, and the mean is unsound if they are the majority.", "By our own rule, a cell is partly crystallised if its cations' strongest Bragg peak is over half a perfect crystal's. Glassy ones have 0.15 to 0.4 of it, and some lie between.", "The hybrid's gaps of these glasses can miss those of real films by about 2 eV either way. Silica's is 9.9 eV against a measured 8.9 (Afanas'ev and Stesmans, 2000)."], "this_stack": {"electron_barrier_ev": null, "hole_barrier_ev": null, "r2scan_gap_at_one_k_point_ev": 0.278}, "mean_of_all_stacks": {"electron_barrier_ev": null, "hole_barrier_ev": null, "percent_with_a_gap": 20.0}, "partly_crystallised": false, "strongest_bragg_peak_of_the_cations": 0.202, "mean_atom_of_the_channel_faces": {"bonds_to_insulator_anions": 2.062, "bonds_to_insulator_cations": 0.0, "bonds_along_the_face": 0.0, "share_with_under_four_bonds": 0.0}, "largest_force_left_ev_angstrom": 0.09, "quench_ps": 13.8, "structure_from_learned_potential": {"lattice_angstrom": [[10.88, 0.0, 0.0], [0.0, 10.88, 0.0], [0.0, 0.0, 31.729]], "sites_fractional": [["Si", 0.0239, 0.028, 0.4268], ["Si", 0.232, 0.2353, 0.4332], ["Si", 0.0357, 0.5013, 0.4328], ["Si", 0.2402, 0.7152, 0.434], ["Si", 0.5329, 0.0118, 0.4273], ["Si", 0.7336, 0.225, 0.4281], ["Si", 0.5268, 0.5267, 0.4285], ["Si", 0.7497, 0.7215, 0.4261], ["Si", 0.135, 0.37, 0.3856], ["Si", 0.3794, 0.124, 0.3905], ["Si", 0.133, 0.8703, 0.3914], ["Si", 0.3792, 0.6246, 0.3854], ["Si", 0.6256, 0.3724, 0.388], ["Si", 0.8789, 0.1274, 0.3839], ["Si", 0.6406, 0.8721, 0.385], ["Si", 0.8871, 0.6072, 0.3869], ["Si", 0.0018, 0.2545, 0.3424], ["Si", 0.2528, 0.9983, 0.3458], ["Si", 0.0041, 0.7494, 0.3456], ["Si", 0.2537, 0.5008, 0.3428], ["Si", 0.4976, 0.2504, 0.3446], ["Si", 0.7553, 0.0012, 0.3417], ["Si", 0.5027, 0.7537, 0.3434], ["Si", 0.7511, 0.4951, 0.3436], ["Si", 0.125, 0.125, 0.3], ["Si", 0.375, 0.375, 0.3], ["Si", 0.125, 0.625, 0.3], ["Si", 0.375, 0.875, 0.3], ["Si", 0.625, 0.125, 0.3], ["Si", 0.875, 0.375, 0.3], ["Si", 0.625, 0.625, 0.3], ["Si", 0.875, 0.875, 0.3], ["Si", 0.0, 0.0, 0.2572], ["Si", 0.25, 0.25, 0.2572], ["Si", 0.0, 0.5, 0.2572], ["Si", 0.25, 0.75, 0.2572], ["Si", 0.5, 0.0, 0.2572], ["Si", 0.75, 0.25, 0.2572], ["Si", 0.5, 0.5, 0.2572], ["Si", 0.75, 0.75, 0.2572], ["Si", 0.125, 0.375, 0.2143], ["Si", 0.375, 0.125, 0.2143], ["Si", 0.125, 0.875, 0.2143], ["Si", 0.375, 0.625, 0.2143], ["Si", 0.625, 0.375, 0.2143], ["Si", 0.875, 0.125, 0.2143], ["Si", 0.625, 0.875, 0.2143], ["Si", 0.875, 0.625, 0.2143], ["Si", 0.0, 0.25, 0.1714], ["Si", 0.25, 0.0, 0.1714], ["Si", 0.0, 0.75, 0.1714], ["Si", 0.25, 0.5, 0.1714], ["Si", 0.5, 0.25, 0.1714], ["Si", 0.75, 0.0, 0.1714], ["Si", 0.5, 0.75, 0.1714], ["Si", 0.75, 0.5, 0.1714], ["Si", 0.125, 0.125, 0.1286], ["Si", 0.375, 0.375, 0.1286], ["Si", 0.125, 0.625, 0.1286], ["Si", 0.375, 0.875, 0.1286], ["Si", 0.625, 0.125, 0.1286], ["Si", 0.875, 0.375, 0.1286], ["Si", 0.625, 0.625, 0.1286], ["Si", 0.875, 0.875, 0.1286], ["Si", 0.9975, 0.002, 0.0837], ["Si", 0.2416, 0.2563, 0.0823], ["Si", 0.0006, 0.5043, 0.0815], ["Si", 0.2519, 0.7476, 0.0867], ["Si", 0.4925, 0.0071, 0.0864], ["Si", 0.7456, 0.253, 0.0849], ["Si", 0.5038, 0.4997, 0.0847], ["Si", 0.748, 0.7517, 0.0844], ["Si", 0.1228, 0.3816, 0.0331], ["Si", 0.3731, 0.1336, 0.0409], ["Si", 0.1295, 0.8713, 0.0441], ["Si", 0.3763, 0.6248, 0.0432], ["Si", 0.6207, 0.3727, 0.0391], ["Si", 0.863, 0.1256, 0.0407], ["Si", 0.6175, 0.8826, 0.045], ["Si", 0.8748, 0.6356, 0.0382], ["Si", 0.9642, 0.2643, 0.995], ["Si", 0.2729, 0.9796, 0.0022], ["Si", 0.0024, 0.7701, 0.9954], ["Si", 0.2915, 0.4878, 0.9931], ["Si", 0.4879, 0.2521, 0.9915], ["Si", 0.6985, 0.0337, 0.9994], ["Si", 0.4775, 0.7741, 0.0024], ["Si", 0.7684, 0.4817, 0.9984], ["Ga", 0.4071, 0.2749, 0.795], ["O", 0.8979, 0.2387, 0.6374], ["O", 0.4686, 0.501, 0.4749], ["O", 0.2673, 0.9913, 0.8626], ["O", 0.8174, 0.6826, 0.5793], ["O", 0.3816, 0.7737, 0.7193], ["O", 0.9243, 0.354, 0.8823], ["O", 0.247, 0.3291, 0.6583], ["Ga", 0.0701, 0.7916, 0.7599], ["O", 0.5025, 0.491, 0.8894], ["O", 0.0607, 0.6375, 0.5415], ["Hf", 0.5688, 0.5729, 0.8289], ["O", 0.4741, 0.5431, 0.6735], ["Ga", 0.4262, 0.6285, 0.9161], ["O", 0.0827, 0.9263, 0.7922], ["O", 0.179, 0.22, 0.894], ["O", 0.7521, 0.5282, 0.8577], ["Ga", 0.7224, 0.1893, 0.8313], ["Ga", 0.7701, 0.2936, 0.6034], ["Ga", 0.5676, 0.8778, 0.5123], ["Hf", 0.6609, 0.5872, 0.5676], ["O", 0.4525, 0.23, 0.9371], ["O", 0.0352, 0.756, 0.6231], ["O", 0.7187, 0.906, 0.6046], ["Ga", 0.5, 0.322, 0.8887], ["Hf", 0.674, 0.8154, 0.6589], ["O", 0.0109, 0.5178, 0.6704], ["O", 0.7508, 0.6737, 0.6931], ["O", 0.484, 0.5287, 0.5733], ["O", 0.382, 0.5899, 0.8101], ["O", 0.8844, 0.3158, 0.5598], ["Hf", 0.3714, 0.9246, 0.5993], ["Ga", 0.9941, 0.1929, 0.5847], ["Ga", 0.1241, 0.4126, 0.6895], ["Hf", 0.9402, 0.681, 0.6809], ["Hf", 0.3208, 0.1217, 0.902], ["O", 0.5284, 0.725, 0.9554], ["O", 0.5274, 0.7219, 0.8722], ["O", 0.9327, 0.705, 0.7434], ["Hf", 0.7392, 0.7341, 0.7581], ["O", 0.0592, 0.6814, 0.9595], ["O", 0.1439, 0.2781, 0.5664], ["O", 0.7147, 0.4067, 0.703], ["Ga", 0.3863, 0.3978, 0.6928], ["Hf", 0.4029, 0.6129, 0.5189], ["O", 0.7949, 0.2743, 0.4713], ["Ga", 0.6695, 0.033, 0.572], ["Hf", 0.7721, 0.4147, 0.9054], ["Ga", 0.6184, 0.4576, 0.6613], ["O", 0.569, 0.7145, 0.7837], ["O", 0.635, 0.6289, 0.4364], ["O", 0.9553, 0.9888, 0.469], ["O", 0.7249, 0.5439, 0.7789], ["Ga", 0.8782, 0.8365, 0.5979], ["O", 0.1047, 0.1076, 0.6213], ["Ga", 0.2356, 0.2166, 0.6148], ["Ga", 0.8625, 0.3808, 0.5069], ["O", 0.0131, 0.4385, 0.4827], ["Ga", 0.3928, 0.8594, 0.8637], ["O", 0.8402, 0.0889, 0.8497], ["O", 0.6065, 0.1464, 0.9883], ["O", 0.1285, 0.1285, 0.4407], ["O", 0.7958, 0.3158, 0.7985], ["O", 0.2019, 0.6852, 0.7674], ["O", 0.4923, 0.9648, 0.895], ["O", 0.062, 0.284, 0.7234], ["Ga", 0.2347, 0.9906, 0.8055], ["Hf", 0.1375, 0.6738, 0.9022], ["O", 0.216, 0.0303, 0.9562], ["O", 0.666, 0.2779, 0.8813], ["O", 0.5062, 0.0735, 0.6971], ["O", 0.4848, 0.9333, 0.4672], ["O", 0.2858, 0.1284, 0.775], ["Hf", 0.0091, 0.1926, 0.8718], ["O", 0.6315, 0.1202, 0.4406], ["Ga", 0.6391, 0.0552, 0.7377], ["O", 0.3898, 0.3771, 0.9902], ["O", 0.0083, 0.0259, 0.695], ["O", 0.7809, 0.5248, 0.5198], ["Hf", 0.1009, 0.9307, 0.6511], ["O", 0.7092, 0.9543, 0.9565], ["Ga", 0.5119, 0.1647, 0.6451], ["O", 0.4662, 0.3209, 0.7386], ["O", 0.7611, 0.1598, 0.7204], ["O", 0.9374, 0.8506, 0.5435], ["Hf", 0.1759, 0.701, 0.5839], ["Hf", 0.9091, 0.9005, 0.849], ["Ga", 0.1505, 0.2369, 0.7731], ["O", 0.7172, 0.5264, 0.9525], ["O", 0.3687, 0.8753, 0.8049], ["O", 0.048, 0.1869, 0.8126], ["O", 0.8648, 0.3719, 0.9769], ["O", 0.4943, 0.8772, 0.645], ["O", 0.6036, 0.6773, 0.6219], ["Ga", 0.878, 0.9889, 0.5173], ["Hf", 0.6261, 0.8523, 0.9141], ["O", 0.3653, 0.742, 0.573], ["Hf", 0.1901, 0.5278, 0.8062], ["O", 0.3767, 0.8789, 0.9875], ["O", 0.8202, 0.8494, 0.7956], ["O", 0.0123, 0.4975, 0.7957], ["O", 0.1679, 0.5323, 0.8665], ["Ga", 0.2499, 0.6711, 0.7005], ["O", 0.7076, 0.9802, 0.5176], ["O", 0.9918, 0.1816, 0.9526], ["O", 0.7042, 0.4452, 0.6108], ["O", 0.5053, 0.9685, 0.5585], ["O", 0.5433, 0.3944, 0.8096], ["O", 0.3773, 0.1212, 0.6108], ["O", 0.8827, 0.0754, 0.5671], ["O", 0.3049, 0.7481, 0.8964], ["O", 0.2764, 0.9524, 0.663], ["O", 0.2565, 0.5211, 0.5414], ["O", 0.8668, 0.8498, 0.6577], ["Ga", 0.1777, 0.3866, 0.5205], ["O", 0.0182, 0.0106, 0.8908], ["O", 0.6467, 0.1705, 0.6051], ["O", 0.5766, 0.7126, 0.525], ["O", 0.8238, 0.7537, 0.4693], ["O", 0.2549, 0.3617, 0.7903], ["O", 0.1907, 0.8895, 0.5887], ["O", 0.2911, 0.5608, 0.9475], ["O", 0.5023, 0.3252, 0.6541], ["Ga", 0.0414, 0.0184, 0.9473], ["O", 0.9568, 0.8992, 0.974], ["Hf", 0.9005, 0.6774, 0.5211], ["O", 0.1105, 0.7829, 0.6986], ["O", 0.2523, 0.5015, 0.7146], ["Ga", 0.4345, 0.624, 0.6213], ["Ga", 0.3946, 0.7305, 0.7771], ["Hf", 0.6552, 0.3517, 0.7577], ["O", 0.6086, 0.1553, 0.7858], ["Hf", 0.9249, 0.1795, 0.6964], ["O", 0.0297, 0.7642, 0.8647], ["O", 0.2544, 0.3053, 0.4778], ["O", 0.3116, 0.7269, 0.4789], ["O", 0.41, 0.2226, 0.8531], ["Ga", 0.8578, 0.4733, 0.8126], ["O", 0.7729, 0.8352, 0.8813], ["Ga", 0.4153, 0.925, 0.695], ["O", 0.27, 0.6519, 0.6402], ["O", 0.1264, 0.6171, 0.4435], ["O", 0.6566, 0.889, 0.7214]]}, "structure_after_r2scan": {"lattice_angstrom": [[10.88, 0.0, 0.0], [0.0, 10.88, 0.0], [0.0, 0.0, 31.729]], "sites_fractional": [["Si", 0.0232, 0.0286, 0.4273], ["Si", 0.2273, 0.2373, 0.4331], ["Si", 0.0331, 0.5044, 0.4321], ["Si", 0.2383, 0.7166, 0.4333], ["Si", 0.5295, 0.0136, 0.4267], ["Si", 0.7312, 0.2242, 0.4285], ["Si", 0.523, 0.5269, 0.4283], ["Si", 0.7416, 0.7242, 0.4258], ["Si", 0.1312, 0.3709, 0.3856], ["Si", 0.3764, 0.1267, 0.391], ["Si", 0.1321, 0.8719, 0.3919], ["Si", 0.3768, 0.6249, 0.3855], ["Si", 0.6242, 0.3728, 0.3887], ["Si", 0.8777, 0.127, 0.3847], ["Si", 0.6363, 0.8739, 0.3846], ["Si", 0.8827, 0.611, 0.3878], ["Si", 0.9999, 0.2531, 0.3423], ["Si", 0.2522, 0.9993, 0.3458], ["Si", 0.004, 0.7498, 0.3457], ["Si", 0.2523, 0.5003, 0.3426], ["Si", 0.4973, 0.2503, 0.3447], ["Si", 0.7547, 0.0011, 0.3417], ["Si", 0.5015, 0.7529, 0.343], ["Si", 0.7503, 0.495, 0.3439], ["Si", 0.125, 0.125, 0.3], ["Si", 0.375, 0.375, 0.3], ["Si", 0.125, 0.625, 0.3], ["Si", 0.375, 0.875, 0.3], ["Si", 0.625, 0.125, 0.3], ["Si", 0.875, 0.375, 0.3], ["Si", 0.625, 0.625, 0.3], ["Si", 0.875, 0.875, 0.3], ["Si", 0.0, 0.0, 0.2572], ["Si", 0.25, 0.25, 0.2572], ["Si", 0.0, 0.5, 0.2572], ["Si", 0.25, 0.75, 0.2572], ["Si", 0.5, 0.0, 0.2572], ["Si", 0.75, 0.25, 0.2572], ["Si", 0.5, 0.5, 0.2572], ["Si", 0.75, 0.75, 0.2572], ["Si", 0.125, 0.375, 0.2143], ["Si", 0.375, 0.125, 0.2143], ["Si", 0.125, 0.875, 0.2143], ["Si", 0.375, 0.625, 0.2143], ["Si", 0.625, 0.375, 0.2143], ["Si", 0.875, 0.125, 0.2143], ["Si", 0.625, 0.875, 0.2143], ["Si", 0.875, 0.625, 0.2143], ["Si", 0.0, 0.25, 0.1714], ["Si", 0.25, 0.0, 0.1714], ["Si", 0.0, 0.75, 0.1714], ["Si", 0.25, 0.5, 0.1714], ["Si", 0.5, 0.25, 0.1714], ["Si", 0.75, 0.0, 0.1714], ["Si", 0.5, 0.75, 0.1714], ["Si", 0.75, 0.5, 0.1714], ["Si", 0.125, 0.125, 0.1286], ["Si", 0.375, 0.375, 0.1286], ["Si", 0.125, 0.625, 0.1286], ["Si", 0.375, 0.875, 0.1286], ["Si", 0.625, 0.125, 0.1286], ["Si", 0.875, 0.375, 0.1286], ["Si", 0.625, 0.625, 0.1286], ["Si", 0.875, 0.875, 0.1286], ["Si", 0.997, 0.0011, 0.0844], ["Si", 0.2419, 0.2559, 0.0827], ["Si", 0.0008, 0.503, 0.0817], ["Si", 0.252, 0.7476, 0.0873], ["Si", 0.493, 0.0057, 0.0867], ["Si", 0.7468, 0.2512, 0.0854], ["Si", 0.5037, 0.4992, 0.0855], ["Si", 0.7482, 0.751, 0.0849], ["Si", 0.1219, 0.3791, 0.0331], ["Si", 0.3714, 0.1312, 0.0417], ["Si", 0.1274, 0.8696, 0.0451], ["Si", 0.3752, 0.623, 0.0443], ["Si", 0.6195, 0.3705, 0.0407], ["Si", 0.8628, 0.1221, 0.041], ["Si", 0.6178, 0.8807, 0.0454], ["Si", 0.8719, 0.632, 0.0388], ["Si", 0.9632, 0.2614, 0.9961], ["Si", 0.2705, 0.9772, 0.0041], ["Si", 0.0011, 0.7642, 0.9979], ["Si", 0.291, 0.4847, 0.9952], ["Si", 0.4881, 0.2507, 0.9938], ["Si", 0.6973, 0.033, 0.0007], ["Si", 0.4751, 0.773, 0.0045], ["Si", 0.7656, 0.4769, 0.0002], ["Ga", 0.3931, 0.2757, 0.7969], ["O", 0.8932, 0.2398, 0.6364], ["O", 0.4635, 0.5008, 0.4752], ["O", 0.2595, 0.9898, 0.8645], ["O", 0.8061, 0.6838, 0.5791], ["O", 0.3731, 0.7747, 0.7201], ["O", 0.919, 0.3506, 0.8847], ["O", 0.2372, 0.3245, 0.6591], ["Ga", 0.0622, 0.792, 0.7597], ["O", 0.4956, 0.4897, 0.8905], ["O", 0.0523, 0.6478, 0.5388], ["Hf", 0.56, 0.5746, 0.831], ["O", 0.4671, 0.5388, 0.6733], ["Ga", 0.4217, 0.6274, 0.9185], ["O", 0.076, 0.9232, 0.7936], ["O", 0.1769, 0.2167, 0.8957], ["O", 0.7457, 0.5266, 0.8588], ["Ga", 0.7209, 0.1879, 0.8316], ["Ga", 0.7651, 0.2933, 0.6023], ["Ga", 0.5608, 0.8774, 0.511], ["Hf", 0.6523, 0.5857, 0.5672], ["O", 0.4497, 0.2268, 0.9383], ["O", 0.029, 0.7498, 0.6226], ["O", 0.7118, 0.9115, 0.6065], ["Ga", 0.4942, 0.3197, 0.89], ["Hf", 0.6656, 0.8138, 0.6588], ["O", 0.0031, 0.5142, 0.6719], ["O", 0.7431, 0.6722, 0.693], ["O", 0.4759, 0.5267, 0.5734], ["O", 0.3731, 0.5916, 0.8111], ["O", 0.8797, 0.3241, 0.5597], ["Hf", 0.3652, 0.9218, 0.5985], ["Ga", 0.9873, 0.1958, 0.583], ["Ga", 0.1172, 0.4102, 0.6905], ["Hf", 0.9326, 0.6781, 0.6808], ["Hf", 0.3178, 0.1175, 0.9047], ["O", 0.5255, 0.7239, 0.9568], ["O", 0.5198, 0.7211, 0.8734], ["O", 0.9243, 0.7073, 0.743], ["Hf", 0.7304, 0.7346, 0.7584], ["O", 0.0573, 0.6734, 0.962], ["O", 0.1369, 0.2819, 0.5662], ["O", 0.7015, 0.3994, 0.7045], ["Ga", 0.3779, 0.3945, 0.6931], ["Hf", 0.3956, 0.6126, 0.5179], ["O", 0.7899, 0.2711, 0.473], ["Ga", 0.6633, 0.0336, 0.5712], ["Hf", 0.7665, 0.412, 0.9066], ["Ga", 0.6102, 0.4512, 0.6615], ["O", 0.5607, 0.7154, 0.785], ["O", 0.6286, 0.631, 0.4381], ["O", 0.9572, 0.9834, 0.4697], ["O", 0.7152, 0.5445, 0.7798], ["Ga", 0.8678, 0.8347, 0.598], ["O", 0.0958, 0.1061, 0.6199], ["Ga", 0.2266, 0.216, 0.6139], ["Ga", 0.8576, 0.3841, 0.5059], ["O", 0.0102, 0.4403, 0.4828], ["Ga", 0.3846, 0.8587, 0.8654], ["O", 0.8339, 0.0848, 0.851], ["O", 0.6087, 0.148, 0.9885], ["O", 0.1243, 0.1311, 0.443], ["O", 0.7876, 0.3169, 0.799], ["O", 0.1934, 0.6854, 0.768], ["O", 0.4843, 0.9646, 0.8966], ["O", 0.055, 0.2819, 0.7249], ["Ga", 0.2264, 0.9904, 0.8077], ["Hf", 0.1341, 0.6698, 0.9051], ["O", 0.2138, 0.0271, 0.9573], ["O", 0.6606, 0.2773, 0.881], ["O", 0.499, 0.0718, 0.697], ["O", 0.478, 0.936, 0.4668], ["O", 0.2764, 0.1294, 0.7774], ["Hf", 0.0056, 0.1894, 0.8759], ["O", 0.6292, 0.1196, 0.4418], ["Ga", 0.6349, 0.0552, 0.7362], ["O", 0.3932, 0.3779, 0.9904], ["O", 0.0077, 0.0222, 0.694], ["O", 0.7743, 0.527, 0.5198], ["Hf", 0.0957, 0.926, 0.6496], ["O", 0.7058, 0.9546, 0.957], ["Ga", 0.5046, 0.1617, 0.6439], ["O", 0.4536, 0.3219, 0.7406], ["O", 0.7637, 0.1415, 0.7159], ["O", 0.9245, 0.855, 0.5445], ["Hf", 0.1689, 0.6988, 0.5821], ["Hf", 0.9029, 0.8956, 0.8515], ["Ga", 0.1392, 0.2365, 0.7754], ["O", 0.7104, 0.5189, 0.9542], ["O", 0.3603, 0.8748, 0.8064], ["O", 0.0431, 0.184, 0.8162], ["O", 0.862, 0.3675, 0.9786], ["O", 0.4876, 0.8775, 0.645], ["O", 0.5945, 0.6773, 0.6219], ["Ga", 0.87, 0.9922, 0.5156], ["Hf", 0.6196, 0.853, 0.9162], ["O", 0.3579, 0.7415, 0.5731], ["Hf", 0.1819, 0.53, 0.808], ["O", 0.3738, 0.8764, 0.9889], ["O", 0.8131, 0.8417, 0.798], ["O", 0.0036, 0.5005, 0.7978], ["O", 0.1646, 0.5307, 0.8681], ["Ga", 0.2429, 0.6702, 0.7002], ["O", 0.7006, 0.9778, 0.5177], ["O", 0.9895, 0.1773, 0.9534], ["O", 0.6955, 0.4432, 0.6111], ["O", 0.4995, 0.9654, 0.5587], ["O", 0.5307, 0.3969, 0.8112], ["O", 0.3682, 0.1195, 0.6108], ["O", 0.8709, 0.0845, 0.5645], ["O", 0.2989, 0.7476, 0.8988], ["O", 0.2693, 0.9491, 0.6629], ["O", 0.2466, 0.5248, 0.5429], ["O", 0.8605, 0.8455, 0.6575], ["Ga", 0.1692, 0.3914, 0.5191], ["O", 0.0106, 0.0063, 0.893], ["O", 0.6403, 0.1702, 0.6051], ["O", 0.5674, 0.7125, 0.5259], ["O", 0.8098, 0.7615, 0.4701], ["O", 0.2426, 0.3627, 0.7923], ["O", 0.1835, 0.8881, 0.5885], ["O", 0.2879, 0.559, 0.9493], ["O", 0.4932, 0.3204, 0.6552], ["Ga", 0.038, 0.0125, 0.9496], ["O", 0.9534, 0.891, 0.9748], ["Hf", 0.8893, 0.6831, 0.5201], ["O", 0.1034, 0.7795, 0.6983], ["O", 0.2455, 0.5007, 0.7145], ["Ga", 0.4268, 0.6197, 0.6212], ["Ga", 0.3866, 0.7316, 0.778], ["Hf", 0.6415, 0.3542, 0.7601], ["O", 0.611, 0.1571, 0.7839], ["Hf", 0.9244, 0.1753, 0.6942], ["O", 0.0246, 0.761, 0.868], ["O", 0.2505, 0.309, 0.478], ["O", 0.3065, 0.7289, 0.4795], ["O", 0.4047, 0.221, 0.854], ["Ga", 0.8484, 0.4744, 0.8132], ["O", 0.7662, 0.8307, 0.8832], ["Ga", 0.4082, 0.9239, 0.6946], ["O", 0.2642, 0.6518, 0.6402], ["O", 0.1267, 0.6166, 0.4442], ["O", 0.6475, 0.8862, 0.7217]]}, "definitions": "The barrier for holes is the channel's valence edge less the insulator's, and that for electrons is the insulator's conduction edge less the channel's. By our own rule, the glass's valence edge passes over one filled level for every 20 anions, which in oxides usually puts it 0.2 to 0.7 eV under the highest, and with nitrogen can put it further. Its conduction edge passes over up to as many empty levels that are spread over fewer than ten atoms.", "notes_on_the_results": {"why_null": "Most of this design's stacks have no gap, so charge can cross their interfaces and pin the line-up. The mean barriers are left null, as are those of each stack with no gap."}, "run_times": ["r²SCAN and HSE06 on the channel's crystal in our DFT code (8 atoms): 26 s on 16 vCPUs (Intel Xeon).", "melt, quench and vibrations of the glass with PET-MAD, 6 runs (108 atoms): 5,828 to 6,264 s each on 4 vCPUs (AMD EPYC).", "r²SCAN relaxation of the glass in our DFT code, 6 runs (108 atoms): 236 to 1,474 s each on 16 vCPUs (AMD EPYC, Intel Xeon).", "levels of the glass in our DFT code, once with HSE06 and twice with dielectric-dependent PBE0, 6 runs (108 atoms): 441 to 980 s each on 16 vCPUs (AMD EPYC, Intel Xeon).", "melt and quench of the insulator on the channel with PET-MAD, 10 runs (231 atoms): 1,062 to 1,667 s each on 16 vCPUs (AMD EPYC).", "r²SCAN relaxation of the stack in our DFT code, 10 runs (231 atoms): 153 to 307 s each on 16 vCPUs (AMD EPYC, Intel Xeon)."]}